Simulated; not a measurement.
{"formula": "Hf7ZrO16", "space_group": "I-4m2", "property": "orbital make-up of the electronic states", "method": {"name": "r²SCAN, with Löwdin's projections of the states", "program": "our DFT code", "known_error": "In our tests on 61 crystals, our DFT code and VASP agreed within 0.05 eV on a centre and 1 point on a share nine times in ten, but another choice of orbitals often changes a share by 10 to 60% of itself, and typically moves a centre by 0.1 eV, or by 0.3 for an early metal's d and 0.7 for a metal's p."}, "notes": ["Our DFT code projects the states on free atoms' orbitals, made orthogonal by Löwdin's method, and our own script averages over energy, so counts and shares are approximate.", "A shell's centre is the mean energy of the middle 80% of its filled states, over all its element's atoms, and its marks are the means around their 10% and 90% points. Its count includes its share of the bonds, so a formally empty shell has one too.", "What a shell has below the lowest energy that is counted, as in the 2s bands of N, O and F, is left out, so its count can be short.", "Energies are from the valence-band top, and states are counted down to −12 eV. A shell may have gaps between its marks, so its centre is a mean and needn't be a level. Weight in a distant band can pull a mark far out, and the centre too.", "The shares of the highest filled and the lowest empty state are means over any states that are degenerate with them. Those within 0.3 eV can differ, since a flatter band nearby can outweigh that state.", "The rest of the states lies in shells that aren't named, such as most elements' outer s, or in no orbital, as between the atoms. Most metals' empty p shells aren't projected on, so their neighbours' counts and shares take in part of that weight.", "These states are calculated without spin–orbit coupling, which would split Hf 5d.", "The remaining notes are on the crystal's structure and ground state.", "The gap in r²SCAN is typically 20 to 30% too narrow, by our tests."], "values": {"filled_shells": {"Hf 5d": {"electrons_per_atom": 1.6, "centre_eV": -3.22, "lower_mark_eV": -4.6, "upper_mark_eV": -1.0}, "Zr 4d": {"electrons_per_atom": 1.7, "centre_eV": -3.17, "lower_mark_eV": -4.6, "upper_mark_eV": -0.9}, "O 2p": {"electrons_per_atom": 4.9, "centre_eV": -2.2, "lower_mark_eV": -4.3, "upper_mark_eV": -0.4}}, "shares_within_0.3_eV_of_the_valence_band_top_percent": {"O 2p": 95, "Hf 5d": 2, "the rest": 2}, "shares_within_0.3_eV_of_the_conduction_band_bottom_percent": {"Zr 4d": 67, "Hf 5d": 20, "O 2p": 9, "the rest": 4}, "shares_of_the_highest_filled_state_percent": {"O 2p": 98, "the rest": 1}, "shares_of_the_lowest_empty_state_percent": {"Hf 5d": 54, "Zr 4d": 44, "O 2p": 2, "the rest": 1}}, "structure": {"cell": {"a": 7.16, "c": 10.412}, "sites": [["Hf", "2a", 0, 0, 0], ["Hf", "4f", 0, 0.5, 0.0005], ["Hf", "8h", 0.2501, 0.7501, 0.25], ["Zr", "2b", 0, 0, 0.5], ["O", "8i", 0.2484, 0, 0.152], ["O", "8i", 0.2504, 0, 0.9021], ["O", "8i", 0.2503, 0, 0.6521], ["O", "8i", 0.2515, 0, 0.4013]], "relaxed_in": "r²SCAN", "starting_structure": "an ordered model of a disordered alloy, made by putting other elements into a structure from the Materials Project or the Crystallography Open Database and relaxing it with the learned potential PET-OMat"}, "ground_state": {"method": "r²SCAN", "program": "our DFT code", "energy_above_hull_meV_per_atom": 45, "magnetic_order": "none"}, "run_times": {"this_property": ["Our DFT code, r²SCAN single point with density of states (24 atoms, 5×5×5 k-mesh, 11×11×11 k-mesh for the density of states): 79 s on 16 vCPUs (AMD EPYC)."]}}